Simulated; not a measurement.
{"formula": "BiMgInCl6", "space_group": "P-31c", "property": "effective masses", "method": {"name": "r²SCAN+rVV10 without spin–orbit coupling or phonons, as the bare bands' conductivity masses, averaged over each edge's carriers at 300 K", "program": "The DFT code and BoltzTraP2 26.3.1", "known_error": "Without spin–orbit coupling, masses in compounds of Tl, Pb, Bi, Po or At can be far off, and in our tests on two lead chalcogenides were about four times the measured ones or more."}, "notes": ["A carrier's mass is the harmonic mean over directions.", "The distance to the next band is the least at one k-point, among the states within 0.1 eV of the edge.", "Spin–orbit coupling on its heavy atoms can change the masses markedly.", "Coordinates of k are in the reciprocal axes of the conventional cell.", "The remaining notes are on the crystal's structure and ground state.", "Without spin–orbit coupling, the gap in r²SCAN+rVV10 of a compound of Pb, Bi or Po can be far wider than the real one, as it is in PbTe and Bi₂Te₃.", "With spin–orbit coupling a gap in r²SCAN+rVV10 is usually too narrow, so it needn't be nearer the real one than the gap without."], "values": {"electron_mass_mₑ": 0.98, "electron_masses_by_direction_mₑ": {"in the ab plane": 0.86, "along c": 1.4}, "electron_density_of_states_mass_mₑ": 1.1, "effective_density_of_conduction_states_at_300_K_per_cm3": 2.7e+19, "conduction_bottom_at": "Γ", "distance_to_the_next_conduction_band_eV": 0.09, "hole_mass_mₑ": 1.1, "hole_masses_by_direction_mₑ": {"in the ab plane": 1.6, "along c": 0.71}, "hole_density_of_states_mass_mₑ": 1.7, "effective_density_of_valence_states_at_300_K_per_cm3": 5.7e+19, "valence_top_at": "near k = (0.33, 0.33, 0.33)", "distance_to_the_next_valence_band_eV": 0.35}, "structure": {"cell": {"a": 6.814, "c": 13.266}, "sites": [["Bi", "2c", "1/3", "2/3", 0.25], ["Mg", "2d", "2/3", "1/3", 0.25], ["In", "2b", 0, 0, 0], ["Cl", "12i", 0.0231, 0.3834, 0.638]], "relaxed_in": "r²SCAN+rVV10", "starting_structure": "a calculated one from the Alexandria database"}, "ground_state": {"method": "r²SCAN+rVV10", "program": "dft", "energy_above_hull_meV_per_atom": 84, "magnetic_order": "none"}, "run_times": {"this_property": ["r²SCAN+rVV10 single point with band energies, 5 runs (18 atoms, 32 k-points): from 12 s (bands at 24 k-points) to 55 s (bands at 320 k-points) on 16 vCPUs (Intel Xeon), summing to 2.6 min.", "r²SCAN+rVV10 single point with band energies (18 atoms, 32 k-points, bands at 3 k-points): 26 s on 4 vCPUs (Intel Xeon).", "BoltzTraP2, band interpolation and Boltzmann transport (18 atoms, 6 bands, 237 irreducible k-points): 20 s on 4 vCPUs (AMD EPYC).", "Together these used 45 vCPU-minutes."]}}